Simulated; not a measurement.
{"formula": "Cu4BrCl5", "space_group": "Pmmn", "property": "magnetic ground state among collinear orders", "method": {"name": "r²SCAN+U (U = 3 eV on Cu)", "program": "dft", "known_error": "It can choose the wrong order, or give one to a crystal that really has none, and on three antiferromagnets of divalent Cu in our tests, r²SCAN with a U made the strongest coupling 1.3 to 1.9 times the measured one. Its competing phases and elements may have used any of our builds. Put on one zero, their energies agreed within 0.13 meV per atom in nine of ten, but about one magnetic run in fifty ended in another state."}, "notes": ["The moments are spins alone, and a site's is that within a sphere whose radius is about 0.4 of its atom's shortest bond.", "A label such as Cu1 counts that element's sites, in the structure's order.", "In our tests on five chlorides and bromides, the gap in r²SCAN with a U was up to 1.5 eV too narrow."], "caution": "Some of these results are doubtful; see the notes after them.", "structure": {"origin_choice": 2, "cell": {"a": 6.985, "b": 10.342, "c": 5.874}, "sites": [["Cu", "4e", 0.25, 0.0093, 0.0086], ["Cu", "4f", 0.5217, 0.25, 0.5198], ["Br", "2a", 0.25, 0.25, 0.2699], ["Cl", "2b", 0.25, 0.75, 0.7474], ["Cl", "8g", 0.0015, 0.5776, 0.2263]], "relaxed_in": "r²SCAN+U (U = 3 eV on Cu)", "starting_structure": "a calculated one from the Alexandria database"}, "values": {"magnetic_order": "ferromagnetic", "kind_of_order_is_decided_in_this_method": false, "net_moment_μB_per_formula_unit": 2.0, "magnetisation_T": 0.11, "site_moments_μB": {"Cu1": 0.44, "Cu2": 0.19, "Br": 0.08, "Cl1": 0.06, "Cl2": 0.12}, "list_of_orders": [{"order": "spins opposed in half of the Cu1–Cu1 pairs at 3.50 Å and all at 5.87 Å (0.4 μB on only half of the Cu)", "energy_meV_per_magnetic_atom": -0.2}, {"order": "spins opposed in half of the Cu1–Cu1 pairs at 3.50 Å and none at 5.87 Å (0.4 μB on only half of the Cu)", "energy_meV_per_magnetic_atom": 0.0}, {"order": "parallel spins", "energy_meV_per_magnetic_atom": 0}]}, "ground_state": {"method": "r²SCAN+U", "program": "dft", "energy_above_hull_meV_per_atom": 28}, "notes_on_the_results": {"notes": ["By their coarse meshes of k-points, the list's energies can be several meV off.", "The magnetic order is undecided, since the lowest states are too close to rank with confidence. One of them has opposed spins and no net moment, and the values are for another.", "No state is clearly lower than this one, of those found from 52 collinear starts. The list's distances and energies, per magnetic atom, are from rougher runs with fewer k-points, on the structure relaxed from parallel spins. With the full k-points, and relaxed only where that promised a gain, the best other state lies 0.2 meV per magnetic atom lower. That is so slight that parallel spins are shown by convention. The best other state turns over less often than the simplest orders do, as with two layers up and two down, or unevenly, as with one spin in four. Against parallel spins, the lowest of the simplest lies at +9.7 meV per magnetic atom with the full k-points. The gap depends on the order: in r²SCAN+U and on the same k-points, another state, with opposed spins and no net moment, has a gap of 0.20 eV. The list leaves out further states, from +1.8 up. The atoms that count as magnetic here are half of the Cu.", "The electrons with a U may settle in several states, and this is the lowest that a search found in this cell."]}}